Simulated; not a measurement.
{"formula": "U3Si", "space_group": "I4/mcm", "property": "relaxed structure and ground state", "method": {"name": "rev-vdW-DF2", "program": "VASP 6.6.1", "in_general": "The crystal is relaxed with density functional theory in VASP, a plane-wave PAW code, using rev-vdW-DF2, a nonlocal van der Waals functional, with spin. DFT starts from a learned potential's guess (PET-MAD or PET-OMat) where that lies near the starting structure, and from the starting structure too where the guess goes far. A few collinear magnetic orders are tried wherever a moment survives, and the relaxation keeps the starting symmetry unless such an order lowers it. All this is at 0 K, for perfectly ordered crystals, without zero-point energy, spin–orbit coupling or a Hubbard U. VASP gives the energies, forces and stresses, and our own optimiser moves the atoms and the cell, with the stress corrected for the finite cutoff.", "caveats": ["Spin–orbit coupling, which is left out, splits the 5f bands of uranium, and DFT can miss strong correlation in them, so the real states at the Fermi level may be quite different."]}, "notes": ["Uranium has no stable isotope, so this crystal is radioactive."], "values": {"volume_Å3_per_atom": 19.04, "density_g_per_cm3": 16.18, "formation_energy_eV_per_atom": -0.24, "band_gap_eV": 0.0, "magnetic_order": "none"}, "structure": {"cell": {"a": 5.98, "c": 8.52}, "sites": [["U", "4b", 0, 0.5, 0.25], ["U", "8h", 0.2228, 0.7228, 0], ["Si", "4a", 0, 0, 0.25]], "relaxed_in": "rev-vdW-DF2", "starting_structure": "a measured one from the Crystallography Open Database", "before_relaxation": {"space_group": "I4/mcm", "cell": {"a": 6.033, "c": 8.69}, "sites": [["U", "4b", 0, 0.5, 0.25], ["U", "8h", 0.226, 0.726, 0], ["Si", "4a", 0, 0, 0.25]]}}, "measured": ["Measured at an unlisted temperature: a = 6.033 Å and c = 8.690 Å (Kimmel and Nadiv, Acta Crystallographica B 31, 1351, 1975; COD 2106537). The relaxed volume is 3.7% smaller. In the measured cell, the relaxed fractional coordinates put every atom within 0.03 Å of its measured place."], "notes_on_the_results": {"notes": ["Relaxed U₃Si: space group I4/mcm, 8 atoms in the primitive cell, 19.04 Å³ per atom, 16.18 g/cm³", "Neighbours: U1 has 8 U (4 at 2.84 and 4 at 3.17 Å) and 4 Si at 2.99 Å [cuboctahedron]. U2 has 8 U (2 at 2.84, 4 at 3.01 and 2 at 3.17 Å) and 4 Si at 3.01 Å [cuboctahedron]. Si has 12 U (4 at 2.99 and 8 at 3.01 Å) [cuboctahedron].", "Formation energy: −0.240 eV per atom, from α-U (space group Cmcm) and Si (space group Fd-3m).", "Magnetism: no moments. No lower state came from starting with parallel spins.", "Band gap (rev-vdW-DF2): none, so it is a metal. The density of states at the Fermi level, averaged over about 0.1 eV, is 2.13 per eV per atom. Spin–orbit coupling, which is left out, splits the 5f bands of uranium, and DFT can miss strong correlation in them, so the real states at the Fermi level may be quite different."]}, "run_times": {"this_calculation": ["VASP, rev-vdW-DF2 single point, 4 runs (8 atoms): from 45 s (3×3×3 k-mesh, spin-polarised, light settings) to 2.1 min (7×7×7 k-mesh) on 16 vCPUs (AMD EPYC), summing to 5.7 min.", "The learned potential PET-OMat, finite-difference Hessian to precondition DFT's relaxation (8 atoms): 11 s on 4 vCPUs (AMD EPYC).", "VASP, rev-vdW-DF2 relaxation (8 atoms, 5×5×5 k-mesh, 4 steps): 3.9 min on 16 vCPUs (AMD EPYC).", "VASP, rev-vdW-DF2 single point with band energies (8 atoms, 7×7×7 k-mesh, bands at 94 k-points): 2.9 min on 16 vCPUs (AMD EPYC).", "Together these used 3.3 vCPU-hours."]}}